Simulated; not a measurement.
{"formula": "La4Se3S", "space_group": "Cmmm", "property": "electric field gradients and quadrupole couplings", "method": {"name": "r²SCAN+rVV10", "program": "dft", "known_error": "In our tests on 74 crystals, 83 quadrupole couplings of various elements lay typically 10% from the measured ones, and within 25% four times in five, though small ones can be far off."}, "notes": ["The gradients are for atoms at rest. Vzz is the tensor's principal value of largest size. A coupling is the size of eQVzz/h, for the isotope's tabulated quadrupole moment Q (Stone, IAEA, INDC(NDS)-0833, 2021). A site's number counts its element's sites in the structure's order."], "caution": "Some of these results are doubtful; see the notes after them.", "structure": {"cell": {"a": 8.543, "b": 12.057, "c": 4.257}, "sites": [["La", "4g", 0.2364, 0, 0], ["La", "4j", 0, 0.2428, 0.5], ["Se", "2c", 0.5, 0, 0.5], ["Se", "4e", 0.25, 0.25, 0], ["S", "2d", 0, 0, 0.5]], "relaxed_in": "r²SCAN+rVV10", "starting_structure": "a calculated one from the Alexandria database"}, "values": {"sites": {"La1": {"Vzz_1e21_V_per_m2": -0.78, "asymmetry": 0.24, "Vzz_axis": "along b (towards a neighbouring Se)", "isotope": "139La", "quadrupole_coupling_size_MHz": 3.88, "highest_NQR_line_MHz": 0.826}, "La2": {"Vzz_1e21_V_per_m2": 0.65, "asymmetry": 0.61, "Vzz_axis": "along b (along its bonds to S and Se)", "isotope": "139La", "quadrupole_coupling_size_MHz": 3.23, "highest_NQR_line_MHz": 0.665}, "Se1": {"Vzz_1e21_V_per_m2": 0.26, "asymmetry": 0.53}, "Se2": {"Vzz_1e21_V_per_m2": -0.21, "asymmetry": 0.19}, "S": {"Vzz_1e21_V_per_m2": 0.14, "asymmetry": 0.4, "isotope": "33S", "quadrupole_coupling_size_MHz": 0.233, "highest_NQR_line_MHz": 0.12}}}, "ground_state": {"method": "r²SCAN+rVV10", "program": "dft", "energy_above_hull_meV_per_atom": 3, "magnetic_order": "none"}, "notes_on_the_results": {"notes": ["At Se1, Se2 and S, a coarser mesh of k-points may change the gradient by up to a quarter, or by 0.04 × 10²¹ V/m² where it is small."]}, "run_times": {"this_property": ["r²SCAN+rVV10 single point with electric field gradients, 2 runs (8 atoms): 16 s (864 k-points) and 24 s (1,920 k-points) on 16 vCPUs (AMD EPYC)."]}}